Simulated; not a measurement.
{"formula": "VMnFe14", "space_group": "Cmmm", "property": "Bader charges", "method": {"name": "r²SCAN, with Bader's analysis of the density", "program": "our DFT code", "known_error": "In our tests on over 100 crystals, our DFT code's and VASP's mean charges of an element differed by 0.01 e in the median, and by about 0.3 e at most, in perchlorates, where our DFT code's match a calculation with all the electrons."}, "notes": ["Sites are numbered by element in the order of the structure's list, and are given only where an element's atoms differ by 0.05 e or more.", "A Bader charge is not an oxidation state: in a salt it's usually smaller, and in an alloy it also counts how the atoms share the space.", "Our own script averages the atoms' charges, and gives any maximum of the density on a bond between two like atoms of a non-metal or metalloid to those atoms.", "Electrons between the atoms, as in an electride, count as an atom's unless the density has a maximum there.", "The remaining notes are on the crystal's structure and ground state.", "r²SCAN puts the magnetic metals Cr, Fe and Co too low in energy beside many of their compounds, so one that has been made can seem unstable, most of all where that element is among its competing phases.", "r²SCAN can give a metal moments that are too large, or that the real one lacks, and can choose the wrong order."], "structure": {"cell": {"a": 5.773, "b": 8.14, "c": 8.135}, "sites": [["V", "2a", 0, 0, 0], ["Mn", "2b", 0.5, 0, 0], ["Fe", "2c", 0.5, 0, 0.5], ["Fe", "2d", 0, 0, 0.5], ["Fe", "4e", 0.25, 0.25, 0], ["Fe", "4f", 0.25, 0.25, 0.5], ["Fe", "8n", 0, 0.254, 0.2492], ["Fe", "8o", 0.2479, 0, 0.2562]], "relaxed_in": "r²SCAN", "starting_structure": "a calculated one from the Alexandria database"}, "values": {"mean_charges_e": {"V": 0.83, "Mn": 0.2, "Fe": -0.07}, "charges_of_unlike_sites_e": {"Fe1": 0.0, "Fe2": -0.03, "Fe3": -0.25, "Fe4": 0.02, "Fe5": -0.04, "Fe6": -0.1}, "mean_basin_volumes_Å3": {"V": 10.5, "Mn": 11.7, "Fe": 12.1}}, "ground_state": {"method": "r²SCAN", "program": "our DFT code", "energy_above_hull_meV_per_atom": 32, "magnetic_order": "ferrimagnetic"}, "run_times": {"this_property": ["Our DFT code, r²SCAN single point with Bader charges (16 atoms, 1,024 k-points, spin-polarised): 2.3 min on 16 vCPUs (AMD EPYC)."]}}